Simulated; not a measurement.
{"defect": "interstitial O", "place": "0.7 Å into the amorphous SiO₂ from interface 1, GaN(1-100) under SiO₂", "stack": "SiO₂ on GaN(1-100)", "series": ["interstitial O in a stack of SiO₂ on GaN(1-100), by its depth at interface 1, GaN(1-100) under SiO₂"], "model": "The clean cell has 269 atoms and is 12.7 × 10.4 Å in the plane. It repeats 13 Å of GaN and 12 Å of amorphous SiO₂, with no vacuum. In the plane the GaN has r²SCAN's lattice constant (a = 3.184 Å). The film is one small, fully bonded network of about 2.2 g/cm³, which stands in for the glass. Each face has seven Ga–O and seven N–Si bonds to the film. The cell is one of 48 networks that were annealed by switching bonds under a model of springs, with four H atoms on chosen sorts of site. The learned potential PET-MAD relaxed the lowest, and r²SCAN chose among eight for a low energy, a clean gap, a small field in the channel and a usual density. The cell was aged until 47 anneals and pushes with PET-MAD proposed nothing that r²SCAN put 0.01 eV lower. r²SCAN then relaxed its atoms and its period. A real interface has many local structures, and this is only one.", "method": "Plane-wave PAW DFT in our DFT code, with waves that fade out about a cutoff of 510 eV and end at 561, the one k-point (¼, ¼, ¼) and 0.01 eV of Gaussian smearing. The meta-GGA r²SCAN and the screened hybrid HSE06 each relaxed all the atoms, at a fixed lattice. The learned potential PET-MAD, which knows no charge, relaxed 84 starts near this site and proposed 32 forms. Rough neutral single points, and then the relaxed states' orbitals, suggested which charges could be stable with the Fermi level between about -0.9 and 4.8 eV on HSE06's scale below. No charge past ±4 was tried, nor past ±2 in a cell that differs from the clean one only by an O atom or an added H. r²SCAN relaxed the likeliest forms, and some that were built by rule, with the charge +2, +1, 0, −1 or −2. In each charge that it held, it also relaxed any new form among the lowest two that another learned potential found from those forms and 32 or more distortions. That search had two rounds, whose starts and forms are counted together, repeats included. The second had more and other distortions, and handed up to twice as many forms to r²SCAN. HSE06 relaxed the lowest of them and further starts, with the charge +2, +1, 0, −1 or −2. Each charge's lowest state was then solved again, in every functional, with a free spin and a search for lower electronic states. A charge counts only if it stays at the defect. Its periodic images are removed by this study's own solution of Komsa and Pasquarello's model, with a Gaussian charge and a fitted dipole between layers of calculated permittivity, lined up at the far atoms. As a check, HSE06 relaxed each state again in a cell of twice the area, without that search. A layer's band edges are calculated apart, in the same functional on a k-mesh, and lined up by the potential at its inner atoms. They are the bulk material's, and lack a thin layer's confinement, though a monolayer's are those of the lone sheet. A crystal's have r²SCAN's shift from spin–orbit coupling, which nothing else has, and a glass's lie in the tails of its bands. No energy has vibrations or temperature.", "known_errors": "Against 10 measured levels of dangling bonds at Si and SiC under SiO₂, HSE06 was 0.58 eV off on average (28% of the gap). That failed our check, as it did no better between like cases than predicting no change. On Si its +1/0 levels were on average 0.31 eV too low (28%), and its 0/−1 levels 0.13 eV too high (12%). On SiC those of a C adatom over a second-layer C, which may not be the measured centre, were 2.01 eV too high (62%). On the hollow site, which was tried afterwards, its +1/0 level was 0.43 eV too low (13%), and its 0/−1 level 0.92 eV too high (28%). Against 46 measured levels of main-group defects in bulk crystals, placed in the middle of such stacks' channels, HSE06 gave a value for 43, and was 0.13 eV off on average (7% of the gap). That missed our marks, but beat predicting no change between like cases. Against 24 measured levels of transition metals placed likewise, HSE06 was 0.18 eV off on average (13% of the gap). That passed our check. Against 9 measured levels in insulators, which are less surely assigned, HSE06 gave a value for 7, and was 0.54 eV off on average (8% of the insulator's calculated gap), mostly too low. That missed our marks, but beat predicting no change between like cases. Against 36 measured valence offsets at insulators, HSE06 was 0.73 eV off on average (36% of their size), mostly too low. That missed our marks, but beat predicting no change between like cases. HSE06's isotropic hyperfine couplings were a median of 22% from 9 measured ones. That missed our marks, but beat predicting no change between like cases. A 4×4 k-mesh moved r²SCAN's formation energies of seven defects by up to 0.03 eV (about 1%) in a stack on Si that is 12 Å wide, and a Si vacancy's by 0.18 eV (about 5%) in one of 11 Å. The search for forms had one round unless the method says two, and it can miss a lower one, above all in a glass. After one round, a harder search put some charge over 0.1 eV lower in r²SCAN in 18 of 70 random defects, by 0.55 eV on average (19% of those formation energies) and up to 1.3. After two, a third round did so in 8 of 50 others, by 0.47 eV on average (23% of those formation energies) and up to 1.0. A state with fewer than two unpaired electrons had our DFT code's light search for lower electronic states, and its standard one lowered none of 180 such states. In 139 defects, VASP's r²SCAN levels on the same structures differed by 0.02 eV on average (0.8% of the first layer's HSE06 gap).", "notes": ["In HSE06 these atoms have left their sites in the clean stack, by up to 3.3 Å: in charge +2 and +1, N148. The energies and levels of such a charge include that rearrangement.", "In HSE06's charge +2 and +1 the added atom has pushed one of the stack's own over 2 Å away. The place given is the added atom's, and the trap may lie several Å from it.", "The defect may have further levels in its own layer's wider gap, since a charge whose orbital lies in the bands of GaN can't be kept on it here."], "conventions": "Edges, levels and orbitals count from each functional's own valence edge of GaN, where that layer comes nearest to the defect. A formation energy has the Fermi level there, and exchanges atoms with O₂ molecules. Atoms keep their numbers in the clean stack. The near atoms' places count from the defect's centre, with z across the layers. Each is at its periodic image nearest that, so a bond may cross the cell's edge. An IAO charge is an atom's charge in our DFT code's intrinsic atomic orbitals. A distortion includes any shift of whole layers against each other, which so small a cell can exaggerate.", "band_edges_eV": {"HSE06": {"GaN": {"valence": 0.0, "conduction": 3.21}, "amorphous SiO₂": {"valence": -0.91, "conduction": 6.56}}, "HISS": {"GaN": {"valence": 0.0, "conduction": 4.06}, "amorphous SiO₂": {"valence": -1.17, "conduction": 7.37}}, "TASK": {"GaN": {"valence": 0.0, "conduction": 3.11}, "amorphous SiO₂": {"valence": -0.76, "conduction": 7.73}}, "r²SCAN": {"GaN": {"valence": 0.0, "conduction": 2.36}, "amorphous SiO₂": {"valence": -0.63, "conduction": 5.73}}, "G₀W₀ from HSE06, in the bulk crystal, on HSE06's scale, with no like correction to the defect's levels": {"known_error": "G₀W₀'s edges aren't shown to be better than the hybrids'. It has no vertex terms or vibrations, its gap of Si is 1.41 eV, or 26% over the 1.12 measured at room temperature, and a start from r²SCAN made seven crystals' gaps 6 to 15% narrower.", "GaN": {"valence": -0.8, "conduction": 3.11}}}, "lowest held charges as the Fermi level rises through the gap of GaN": {"HSE06": ["+2", "+1", "0", "−2"], "HISS": ["+2", "0", "−2"], "TASK": ["+2", "+1", "0", "−1", "−2"], "r²SCAN": ["+2", "+1", "0", "−1"]}, "charge_transition_levels": [{"charges": "+2/+1", "eV": {"HSE06": 0.98, "HISS": 1.36, "TASK": 0.69, "r²SCAN": 0.42}, "against GaN": {"in the gap": ["HSE06", "HISS", "TASK", "r²SCAN"]}, "in_HSE06": {"both_charges_can_be_the_lowest": true, "mass_weighted_distortion_angstrom_root_u": 4.5, "from the edges of GaN, eV": {"over_valence": 0.98, "under_conduction": 2.23}, "from the edges of amorphous SiO₂, eV": {"over_valence": 1.89, "under_conduction": 5.58}, "at the fixed atoms of charge +2": {"vertical_level_eV": 2.32, "relaxation_energy_eV": 1.35}, "at the fixed atoms of charge +1": {"vertical_level_eV": -0.14}, "eV in a cell of twice the area": 0.99}}, {"charges": "+1/0", "eV": {"HSE06": 1.02, "HISS": 1.33, "TASK": 0.72, "r²SCAN": 0.55}, "against GaN": {"in the gap": ["HSE06", "HISS", "TASK", "r²SCAN"]}, "in_HSE06": {"both_charges_can_be_the_lowest": true, "mass_weighted_distortion_angstrom_root_u": 18.7, "note": "The two charges differ in their bonds, so the distortion and any relaxation energy include that rebonding, which may have a barrier.", "from the edges of GaN, eV": {"over_valence": 1.02, "under_conduction": 2.19}, "from the edges of amorphous SiO₂, eV": {"over_valence": 1.94, "under_conduction": 5.54}, "at the fixed atoms of charge +1": {"vertical_level_eV": 2.96, "relaxation_energy_eV": 1.94}, "eV in a cell of twice the area": 0.96}}, {"charges": "0/−1", "eV": {"HSE06": 3.11, "HISS": 3.56, "TASK": 2.14, "r²SCAN": 2.22}, "against GaN": {"in the gap": ["HSE06", "HISS", "TASK", "r²SCAN"]}, "in_HSE06": {"both_charges_can_be_the_lowest": false, "mass_weighted_distortion_angstrom_root_u": 7.0, "note": "The two charges differ in their bonds, so the distortion and any relaxation energy include that rebonding, which may have a barrier.", "from the edges of GaN, eV": {"over_valence": 3.11, "under_conduction": 0.1}, "from the edges of amorphous SiO₂, eV": {"over_valence": 4.02, "under_conduction": 3.45}, "at the fixed atoms of charge −1": {"vertical_level_eV": 0.38, "relaxation_energy_eV": 2.73}, "eV in a cell of twice the area": 3.13}}, {"charges": "0/−2", "eV": {"HSE06": 3.08, "HISS": 3.54, "TASK": 2.36, "r²SCAN": 2.38}, "against GaN": {"in the gap": ["HSE06", "HISS", "TASK"], "over the conduction edge": ["r²SCAN"]}, "in_HSE06": {"both_charges_can_be_the_lowest": true, "mass_weighted_distortion_angstrom_root_u": 8.5, "note": "The two charges differ in their bonds, so the distortion and any relaxation energy include that rebonding, which may have a barrier.", "from the edges of GaN, eV": {"over_valence": 3.08, "under_conduction": 0.13}, "from the edges of amorphous SiO₂, eV": {"over_valence": 4.0, "under_conduction": 3.47}, "eV in a cell of twice the area": 3.12}}, {"charges": "−1/−2", "eV": {"HSE06": 3.06, "HISS": 3.53, "TASK": 2.58, "r²SCAN": 2.53}, "against GaN": {"in the gap": ["HSE06", "HISS", "TASK"], "over the conduction edge": ["r²SCAN"]}, "in_HSE06": {"both_charges_can_be_the_lowest": false, "mass_weighted_distortion_angstrom_root_u": 2.7, "from the edges of GaN, eV": {"over_valence": 3.06, "under_conduction": 0.15}, "from the edges of amorphous SiO₂, eV": {"over_valence": 3.97, "under_conduction": 3.5}, "at the fixed atoms of charge −1": {"vertical_level_eV": 4.2, "relaxation_energy_eV": 1.14}, "at the fixed atoms of charge −2": {"vertical_level_eV": 2.05, "relaxation_energy_eV": 1.01}, "eV in a cell of twice the area": 3.12}}], "U = E(q+1) + E(q−1) − 2E(q), in eV, by q": {"+1": {"HSE06": 0.04, "HISS": -0.03, "TASK": 0.03, "r²SCAN": 0.13}, "0": {"HSE06": 2.09, "HISS": 2.23, "TASK": 1.42, "r²SCAN": 1.67}, "−1": {"HSE06": -0.05, "HISS": -0.03, "TASK": 0.44, "r²SCAN": 0.3}}, "charge_states": [{"charge": "+2", "formation_energy_eV": {"HSE06": -1.79, "HISS": -2.66, "r²SCAN": -0.86}, "in_HSE06": {"net_spin_moment_mu_B": 2, "atoms": [{"atom": "O270", "bonds_angstrom": {"Si183": 1.676, "Ga147": 1.897, "Ga143": 2.091}, "bond_angles_degrees": [110.1, 114.6, 131.1], "iao_charge": -0.8}, {"atom": "N148", "bonds_angstrom": {"N119": 1.274, "Ga131": 2.03}, "bond_angles_degrees": [147.2], "iao_charge": -0.18, "iao_charge_in_the_clean_stack": -0.91}, {"atom": "N119", "bonds_angstrom": {"N148": 1.274, "Ga99": 2.062, "Ga117": 2.064, "Ga105": 2.085}, "bond_angles_degrees": [99.6, 106.4, 109.5, 109.6, 109.8, 121.3], "iao_charge": -0.4, "iao_charge_in_the_clean_stack": -0.85}, {"atom": "Ga131", "bonds_angstrom": {"N155": 1.922, "N132": 1.925, "O200": 1.955, "N148": 2.03}, "bond_angles_degrees": [86.1, 88.8, 97.6, 117.3, 127.5, 134.1], "iao_charge": 0.96, "iao_charge_in_the_clean_stack": 0.88}, {"atom": "Ga143", "bonds_angstrom": {"N160": 1.912, "N128": 1.912, "N144": 1.939, "O270": 2.091}, "bond_angles_degrees": [91.8, 108.3, 109.2, 113.5, 115.7, 117.0], "iao_charge": 0.92, "iao_charge_in_the_clean_stack": 0.85}, {"atom": "Ga147", "bonds_angstrom": {"O266": 1.811, "O270": 1.897, "N142": 1.921, "N130": 1.941}, "bond_angles_degrees": [98.9, 108.6, 109.0, 110.6, 112.5, 116.5], "iao_charge": 1.02, "iao_charge_in_the_clean_stack": 0.96}, {"atom": "Si183", "bonds_angstrom": {"O212": 1.581, "O208": 1.594, "O200": 1.673, "O270": 1.676}, "bond_angles_degrees": [93.4, 105.1, 107.9, 113.5, 116.8, 120.5], "iao_charge": 1.8, "iao_charge_in_the_clean_stack": 1.72}], "new_bonds_angstrom": {"N119–N148": 1.27, "Ga131–O200": 1.96, "Ga143–O270": 2.09, "Ga147–O270": 1.9, "Si183–O270": 1.68}, "broken_bonds_angstrom": {"N119–Ga131": 3.18, "Ga143–N148": 3.08, "Ga147–N148": 3.16, "N148–Si183": 3.91}, "largest_move_of_a_host_atom_angstrom": {"within 5 Å": 2.26, "beyond": 0.42}, "hirshfeld_spins": {"N148": 1.08, "N119": 0.4}, "hyperfine_couplings_MHz": [{"atom": "Ga99", "isotope": "Ga-69", "isotropic": 98.9, "principal_values": [87.5, 87.7, 121.6]}, {"atom": "Ga117", "isotope": "Ga-69", "isotropic": 101.0, "principal_values": [91.1, 91.3, 120.6]}, {"atom": "Ga105", "isotope": "Ga-69", "isotropic": 80.5, "principal_values": [68.0, 68.7, 104.7]}, {"atom": "N148", "isotope": "N-14", "isotropic": 29.1, "principal_values": [-5.3, 43.1, 49.4]}], "localised_orbitals": [{"eV": 2.01, "spin": "down", "filling": 0.0, "share_on_the_near_atoms": 0.56, "largest_shares": {"N148": 0.45, "N119": 0.18}}], "included_correction_for_periodic_images_eV": 0.4, "near_atoms_angstrom": {"Si183": [-0.75, 0.57, 0.51], "O270": [-0.74, -0.26, -0.94], "O212": [-0.03, -0.13, 1.73], "O200": [0.1, 1.87, -0.11], "Ga131": [1.54, 1.24, -1.27], "Ga147": [-0.39, -2.08, -1.34], "O208": [-2.27, 0.75, 0.97], "O266": [-0.37, -3.02, 0.2], "Ga143": [-1.98, 0.71, -2.33], "N148": [1.01, 0.25, -2.96], "N155": [3.04, 0.14, -0.79], "O258": [2.81, -0.87, 1.87], "N130": [1.21, -2.44, -2.38], "Ga153": [2.82, -1.8, -1.43], "Ga145": [-0.31, 3.31, -1.47], "Si169": [3.61, 0.17, 0.96], "N160": [-3.55, 0.19, -1.38], "N132": [1.35, 2.85, -2.31], "N142": [-2.0, -2.49, -2.3], "N144": [-1.88, 2.65, -2.33], "N119": [1.21, 0.06, -4.21], "N128": [-1.92, 0.08, -4.13], "Ga117": [1.22, -2.0, -4.25], "Ga99": [-0.46, 0.77, -5.19], "Ga105": [2.93, 0.79, -5.14]}}, "change of HSE06's formation energy in a cell of twice the area, eV": 0.06, "higher_forms_without_the_electronic_search": {"r²SCAN": [{"eV_higher": 0.28, "net_spin_moment_mu_B": 0, "new_bonds_angstrom": {"N119–N148": 1.27, "Ga131–O200": 1.97, "Ga143–O270": 2.15, "Ga147–O270": 1.87, "Si183–O270": 1.66}, "broken_bonds_angstrom": {"N119–Ga131": 3.01, "Ga143–N148": 2.6, "Ga147–N148": 3.27, "N148–Si183": 3.76}}, {"eV_higher": 1.84, "net_spin_moment_mu_B": 2, "new_bonds_angstrom": {"N119–N148": 1.41, "Ga131–O200": 1.98, "Ga131–O270": 1.91, "N132–N148": 1.41, "Ga147–O270": 1.86, "Si183–O270": 1.67}, "broken_bonds_angstrom": {"N119–Ga131": 3.12, "Ga131–N132": 2.59, "Ga143–N148": 3.28, "Ga147–N148": 3.97, "N148–Si183": 4.01}}]}}, {"charge": "+1", "formation_energy_eV": {"HSE06": -0.81, "HISS": -1.3, "r²SCAN": -0.44}, "in_HSE06": {"net_spin_moment_mu_B": 1, "atoms": [{"atom": "O270", "bonds_angstrom": {"Si183": 1.643, "Ga147": 1.857, "Ga143": 2.145}, "bond_angles_degrees": [110.6, 110.8, 138.1], "iao_charge": -0.81}, {"atom": "N119", "bonds_angstrom": {"N148": 1.384, "Ga131": 1.918}, "bond_angles_degrees": [125.4], "iao_charge": -0.36, "iao_charge_in_the_clean_stack": -0.85}, {"atom": "Ga99", "bonds_angstrom": {"N87": 1.908, "N128": 1.935, "N100": 1.947, "N148": 1.963}, "bond_angles_degrees": [103.7, 104.3, 111.2, 112.1, 112.4, 112.5], "iao_charge": 0.87, "iao_charge_in_the_clean_stack": 0.85}, {"atom": "Ga105", "bonds_angstrom": {"N107": 1.933, "N120": 1.94, "N88": 1.953, "N148": 2.054}, "bond_angles_degrees": [106.0, 107.6, 109.5, 110.1, 111.5, 112.0], "iao_charge": 0.85, "iao_charge_in_the_clean_stack": 0.85}, {"atom": "Ga117", "bonds_angstrom": {"N130": 1.921, "N98": 1.923, "N103": 1.933, "N148": 2.016}, "bond_angles_degrees": [104.5, 106.3, 110.5, 110.5, 111.8, 113.0], "iao_charge": 0.87, "iao_charge_in_the_clean_stack": 0.84}, {"atom": "Ga131", "bonds_angstrom": {"N119": 1.918, "N132": 1.945, "N155": 1.949, "O200": 1.998}, "bond_angles_degrees": [86.9, 88.7, 107.2, 115.9, 122.5, 128.4], "iao_charge": 0.93, "iao_charge_in_the_clean_stack": 0.88}, {"atom": "N148", "bonds_angstrom": {"N119": 1.384, "Ga99": 1.963, "Ga117": 2.016, "Ga105": 2.054}, "bond_angles_degrees": [97.3, 102.5, 105.2, 109.4, 110.5, 131.1], "iao_charge": -0.5, "iao_charge_in_the_clean_stack": -0.91}, {"atom": "Ga143", "bonds_angstrom": {"N128": 1.925, "N144": 1.968, "N160": 2.007, "O270": 2.145}, "bond_angles_degrees": [85.0, 100.9, 106.8, 109.5, 118.8, 127.0], "iao_charge": 0.9, "iao_charge_in_the_clean_stack": 0.85}], "new_bonds_angstrom": {"Ga99–N148": 1.96, "Ga105–N148": 2.05, "Ga117–N148": 2.02, "N119–N148": 1.38, "Ga131–O200": 2.0, "Ga143–O270": 2.15, "Ga147–O270": 1.86, "Si183–O270": 1.64}, "broken_bonds_angstrom": {"Ga99–N119": 2.54, "Ga105–N119": 3.14, "Ga117–N119": 2.68, "Ga131–N148": 2.94, "Ga143–N148": 3.38, "Ga147–N148": 3.88, "N148–Si183": 5.06}, "largest_move_of_a_host_atom_angstrom": {"within 5 Å": 3.31, "beyond": 0.42}, "hirshfeld_spins": {"N119": 0.62, "N148": 0.14}, "hyperfine_couplings_MHz": [{"atom": "Ga117", "isotope": "Ga-69", "isotropic": 222.9, "principal_values": [205.7, 206.4, 256.6]}, {"atom": "Ga131", "isotope": "Ga-69", "isotropic": -131.6, "principal_values": [-135.6, -133.2, -126.1]}, {"atom": "N119", "isotope": "N-14", "isotropic": 38.1, "principal_values": [-0.2, 2.9, 111.6]}, {"atom": "Ga105", "isotope": "Ga-69", "isotropic": 45.4, "principal_values": [38.4, 38.6, 59.3]}], "localised_orbitals": [{"eV": -0.22, "spin": "up", "filling": 1.0, "share_on_the_near_atoms": 0.34, "largest_shares": {"N119": 0.29, "N148": 0.17, "N132": 0.1}}, {"eV": -0.07, "spin": "down", "filling": 1.0, "share_on_the_near_atoms": 0.45, "largest_shares": {"N119": 0.33, "N148": 0.2, "Ga131": 0.05}}, {"eV": 2.78, "spin": "down", "filling": 0.0, "share_on_the_near_atoms": 0.63, "largest_shares": {"N119": 0.54, "N148": 0.12}}], "included_correction_for_periodic_images_eV": 0.11, "near_atoms_angstrom": {"Si183": [-0.73, 0.55, 0.54], "O270": [-0.76, -0.37, -0.82], "O212": [-0.01, -0.11, 1.79], "O200": [0.12, 1.81, -0.15], "Ga131": [1.49, 1.1, -1.42], "Ga147": [-0.36, -2.11, -1.32], "O208": [-2.25, 0.76, 1.01], "N119": [0.54, 0.34, -2.9], "Ga143": [-1.76, 0.66, -2.41], "O266": [-0.37, -3.08, 0.22], "N155": [3.07, 0.13, -0.82], "O258": [2.83, -0.84, 1.86], "Ga145": [-0.27, 3.27, -1.49], "N130": [1.23, -2.44, -2.37], "Ga153": [2.85, -1.82, -1.42], "N160": [-3.45, 0.19, -1.43], "Si169": [3.63, 0.19, 0.93], "N132": [1.4, 2.83, -2.31], "N144": [-1.84, 2.63, -2.36], "N148": [1.08, 0.1, -4.16], "N128": [-1.99, 0.06, -4.23], "Ga117": [1.19, -1.91, -4.21], "Ga99": [-0.46, 0.73, -5.21], "N98": [-0.39, -2.51, -5.13], "N100": [-0.33, 2.67, -5.12], "Ga105": [2.81, 0.76, -5.03], "N120": [4.38, 0.14, -4.07], "N103": [2.81, -2.47, -5.11], "N107": [2.83, 2.69, -5.1], "N87": [-0.39, 0.07, -7.0], "N88": [2.78, 0.1, -6.87]}}, "change of HSE06's formation energy in a cell of twice the area, eV": 0.07, "higher_forms_without_the_electronic_search": {"r²SCAN": [{"eV_higher": 0.35, "net_spin_moment_mu_B": 1, "new_bonds_angstrom": {"N119–N148": 1.38, "Ga131–O200": 2.06, "Ga143–O270": 2.1, "Ga147–O270": 1.91, "Si183–O270": 1.7}, "broken_bonds_angstrom": {"N119–Ga131": 3.06, "Ga143–N148": 3.84, "Ga147–N148": 3.38, "N148–Si183": 4.26}}, {"eV_higher": 0.74, "net_spin_moment_mu_B": 1, "new_bonds_angstrom": {"Ga131–O270": 1.99, "Ga143–O270": 1.99, "N148–O270": 1.37}, "broken_bonds_angstrom": {"Ga131–N148": 2.85, "Ga143–N148": 2.82}}, {"eV_higher": 0.86, "net_spin_moment_mu_B": 1, "new_bonds_angstrom": {"Ga147–O270": 1.98, "N148–O270": 1.4, "Si183–O270": 1.77}, "broken_bonds_angstrom": {"Ga147–N148": 2.54, "N148–Si183": 2.57}}, {"eV_higher": 1.4, "net_spin_moment_mu_B": 1, "new_bonds_angstrom": {"Ga143–O270": 2.08, "N148–O270": 1.37, "Si183–O270": 1.77}, "broken_bonds_angstrom": {"Ga143–N148": 2.82, "N148–Si183": 2.69}}, {"eV_higher": 1.63, "net_spin_moment_mu_B": 1, "new_bonds_angstrom": {"Ga143–O270": 1.95, "Ga159–O270": 1.96, "N160–O270": 1.34}, "broken_bonds_angstrom": {"Ga143–N160": 2.6, "Ga159–N160": 2.85}}, {"eV_higher": 2.61, "net_spin_moment_mu_B": 1, "new_bonds_angstrom": {"Ga147–O270": 1.93, "O266–O270": 1.38}, "broken_bonds_angstrom": {"Ga147–O266": 2.68}}]}}, {"charge": "0", "formation_energy_eV": {"HSE06": 0.21, "HISS": 0.03, "r²SCAN": 0.11}, "in_HSE06": {"net_spin_moment_mu_B": 0, "atoms": [{"atom": "O270", "bonds_angstrom": {"N148": 1.457, "Si183": 1.66}, "bond_angles_degrees": [117.7], "iao_charge": -0.56}, {"atom": "N148", "bonds_angstrom": {"O270": 1.457, "Ga131": 1.953, "Ga147": 1.954, "Ga143": 2.012}, "bond_angles_degrees": [93.0, 103.0, 110.7, 111.3, 113.6, 124.2], "iao_charge": -0.48, "iao_charge_in_the_clean_stack": -0.91}, {"atom": "Si183", "bonds_angstrom": {"O200": 1.581, "O212": 1.587, "O208": 1.628, "O270": 1.66}, "bond_angles_degrees": [105.3, 106.1, 106.2, 107.1, 113.8, 117.4], "iao_charge": 1.81, "iao_charge_in_the_clean_stack": 1.72}], "new_bonds_angstrom": {"N148–O270": 1.46, "Si183–O270": 1.66}, "broken_bonds_angstrom": {"N148–Si183": 2.67}, "largest_move_of_a_host_atom_angstrom": {"within 5 Å": 1.24, "beyond": 1.34}, "included_correction_for_periodic_images_eV": 0.0, "near_atoms_angstrom": {"O270": [0.0, 0.0, 0.0], "N148": [-0.26, -0.04, -1.43], "Si183": [-0.82, 1.13, 0.9], "Ga147": [-0.3, -2.0, -1.47], "O212": [-0.16, 1.08, 2.34], "O200": [-0.63, 2.51, 0.15], "O208": [-2.34, 0.56, 1.05], "Ga131": [1.37, 0.71, -2.2], "O266": [-0.28, -2.94, 0.08], "Ga143": [-1.9, 0.72, -2.31], "O258": [2.55, -0.78, 1.66], "N155": [2.99, 0.08, -1.05], "Si169": [3.46, 0.21, 0.77], "Ga145": [-0.34, 3.26, -1.47], "N130": [1.29, -2.51, -2.44], "Ga153": [2.87, -1.89, -1.46], "N132": [1.26, 2.64, -2.36]}}, "change of HSE06's formation energy in a cell of twice the area, eV": 0.0, "higher_forms_without_the_electronic_search": {"r²SCAN": [{"eV_higher": 0.17, "net_spin_moment_mu_B": 0, "new_bonds_angstrom": {"N148–O270": 1.48, "Si183–O270": 1.66}, "broken_bonds_angstrom": {"N148–Si183": 2.68}}, {"eV_higher": 0.47, "net_spin_moment_mu_B": 0, "new_bonds_angstrom": {"Ga131–O270": 1.89, "Ga143–O270": 1.9, "N148–O270": 1.48}, "broken_bonds_angstrom": {"Ga131–N148": 2.73, "Ga143–N148": 2.83}}, {"eV_higher": 0.74, "net_spin_moment_mu_B": 0, "new_bonds_angstrom": {"N119–N148": 1.55, "Ga131–O200": 2.05, "Ga143–O270": 2.21, "Ga147–O270": 1.85, "Si183–O270": 1.61}, "broken_bonds_angstrom": {"N119–Ga131": 2.84, "Ga147–N148": 2.54, "N148–Si183": 3.55}}, {"eV_higher": 0.83, "net_spin_moment_mu_B": 0, "new_bonds_angstrom": {"N119–N148": 1.56, "Ga131–O200": 2.09, "Ga131–O270": 2.17, "Ga147–O270": 1.89, "Si183–O270": 1.63}, "broken_bonds_angstrom": {"N119–Ga131": 2.87, "Ga147–N148": 2.44, "N148–Si183": 3.57}}, {"eV_higher": 1.2, "net_spin_moment_mu_B": 0, "new_bonds_angstrom": {"Ga143–O270": 1.93, "N148–O270": 1.47, "Si183–O270": 1.71}, "broken_bonds_angstrom": {"Ga143–N148": 2.9, "N148–Si183": 2.54}}, {"eV_higher": 1.36, "net_spin_moment_mu_B": 0, "new_bonds_angstrom": {"Ga159–O270": 1.82, "O227–O270": 1.47}, "broken_bonds_angstrom": {"Ga159–O227": 2.63}}, {"eV_higher": 1.4, "net_spin_moment_mu_B": 0, "new_bonds_angstrom": {"Ga143–O270": 1.95, "Ga159–O270": 1.83, "N160–O270": 1.45}, "broken_bonds_angstrom": {"Ga159–N160": 3.02}}]}}, {"charge": "−1", "formation_energy_eV": {"HSE06": 3.32, "HISS": 3.58, "r²SCAN": 2.33}, "in_HSE06": {"net_spin_moment_mu_B": 1, "atoms": [{"atom": "O270", "bonds_angstrom": {"Si183": 1.607, "Ga147": 1.959}, "bond_angles_degrees": [137.6], "iao_charge": -0.81}, {"atom": "N148", "bonds_angstrom": {"Ga131": 1.869, "Ga143": 1.873, "Ga147": 1.952}, "bond_angles_degrees": [115.1, 120.5, 124.4], "iao_charge": -0.67, "iao_charge_in_the_clean_stack": -0.91}, {"atom": "Si183", "bonds_angstrom": {"O200": 1.603, "O270": 1.607, "O212": 1.616, "O208": 1.65}, "bond_angles_degrees": [104.0, 106.5, 108.2, 109.5, 113.5, 114.6], "iao_charge": 1.77, "iao_charge_in_the_clean_stack": 1.72}], "new_bonds_angstrom": {"Ga147–O270": 1.96, "Si183–O270": 1.61}, "broken_bonds_angstrom": {"N148–Si183": 2.91}, "largest_move_of_a_host_atom_angstrom": {"within 5 Å": 1.34, "beyond": 1.25}, "hirshfeld_spins": {"N148": 0.63, "O270": 0.23}, "hyperfine_couplings_MHz": [{"atom": "O270", "isotope": "O-17", "isotropic": -43.0, "principal_values": [-128.2, -0.7, 0.0]}, {"atom": "Ga131", "isotope": "Ga-69", "isotropic": -115.1, "principal_values": [-119.3, -115.9, -110.1]}, {"atom": "N148", "isotope": "N-14", "isotropic": 36.5, "principal_values": [0.8, 0.8, 108.1]}, {"atom": "Ga143", "isotope": "Ga-69", "isotropic": -102.1, "principal_values": [-106.3, -104.7, -95.3]}], "localised_orbitals": [{"eV": 0.07, "spin": "down", "filling": 1.0, "share_on_the_near_atoms": 0.46, "largest_shares": {"O270": 0.22, "O200": 0.08, "N148": 0.04}}, {"eV": 0.69, "spin": "up", "filling": 1.0, "share_on_the_near_atoms": 0.83, "largest_shares": {"N148": 0.39, "O270": 0.35}}, {"eV": 4.07, "spin": "down", "filling": 0.0, "share_on_the_near_atoms": 0.81, "largest_shares": {"N148": 0.52, "O270": 0.2}}], "included_correction_for_periodic_images_eV": 0.12, "near_atoms_angstrom": {"O270": [0.04, -0.54, 0.23], "Si183": [-0.68, 0.77, 0.82], "N148": [-0.31, -0.06, -1.94], "O200": [-0.38, 2.11, 0.01], "Ga147": [-0.28, -1.86, -1.18], "O208": [-2.29, 0.44, 0.99], "O212": [-0.18, 1.02, 2.34], "Ga131": [1.37, 0.73, -2.21], "O266": [-0.41, -3.15, 0.13], "Ga143": [-1.94, 0.74, -2.42], "N155": [3.01, 0.08, -1.04], "O258": [2.64, -0.81, 1.68], "Ga145": [-0.31, 3.14, -1.47], "Si169": [3.5, 0.2, 0.76], "N130": [1.27, -2.5, -2.35], "Ga153": [2.87, -1.89, -1.44], "N132": [1.32, 2.64, -2.4]}}, "change of HSE06's formation energy in a cell of twice the area, eV": 0.02, "higher_forms_without_the_electronic_search": {"r²SCAN": [{"eV_higher": 0.42, "net_spin_moment_mu_B": 1, "new_bonds_angstrom": {"Ga147–O270": 1.88, "Si183–O270": 1.6}, "broken_bonds_angstrom": {"N148–Si183": 3.02}}, {"eV_higher": 1.41, "net_spin_moment_mu_B": 1, "new_bonds_angstrom": {"Ga147–O270": 2.01, "Ga159–O270": 1.98}}]}}, {"charge": "−2", "formation_energy_eV": {"HSE06": 6.37, "HISS": 7.11, "r²SCAN": 4.86}, "in_HSE06": {"net_spin_moment_mu_B": 0, "atoms": [{"atom": "O270", "bonds_angstrom": {"Si183": 1.587, "Ga147": 1.931}, "bond_angles_degrees": [125.9], "iao_charge": -0.91}, {"atom": "N148", "bonds_angstrom": {"Ga143": 1.816, "Ga131": 1.82, "Ga147": 1.88}, "bond_angles_degrees": [113.7, 121.5, 122.6], "iao_charge": -0.95, "iao_charge_in_the_clean_stack": -0.91}, {"atom": "Si183", "bonds_angstrom": {"O270": 1.587, "O200": 1.613, "O212": 1.635, "O208": 1.662}, "bond_angles_degrees": [102.6, 104.1, 108.6, 108.7, 112.1, 119.4], "iao_charge": 1.76, "iao_charge_in_the_clean_stack": 1.72}], "new_bonds_angstrom": {"Ga147–O270": 1.93, "Si183–O270": 1.59}, "broken_bonds_angstrom": {"N148–Si183": 3.06}, "largest_move_of_a_host_atom_angstrom": {"within 5 Å": 1.38, "beyond": 1.27}, "localised_orbitals": [{"eV": 0.83, "spin": "both", "filling": 1.0, "share_on_the_near_atoms": 0.76, "largest_shares": {"O270": 0.43, "O200": 0.08}}, {"eV": 1.34, "spin": "both", "filling": 1.0, "share_on_the_near_atoms": 0.66, "largest_shares": {"N148": 0.31, "N142": 0.13, "O270": 0.11, "N130": 0.07}}, {"eV": 2.42, "spin": "both", "filling": 1.0, "share_on_the_near_atoms": 0.82, "largest_shares": {"N148": 0.58, "O270": 0.16}}], "included_correction_for_periodic_images_eV": 0.43, "near_atoms_angstrom": {"O270": [0.12, -0.63, 0.47], "Si183": [-0.63, 0.72, 0.85], "Ga147": [-0.24, -1.74, -1.07], "O200": [-0.32, 2.06, 0.0], "N148": [-0.33, -0.15, -2.07], "O208": [-2.26, 0.4, 0.95], "O212": [-0.25, 1.12, 2.39], "Ga131": [1.27, 0.7, -2.24], "Ga143": [-1.9, 0.69, -2.43], "N155": [3.04, 0.06, -1.02], "O266": [-0.45, -3.17, 0.1], "O258": [2.71, -0.83, 1.69], "Ga145": [-0.31, 3.1, -1.47], "Si169": [3.53, 0.19, 0.75], "N130": [1.28, -2.51, -2.33], "Ga153": [2.88, -1.9, -1.43], "N132": [1.32, 2.62, -2.41]}}, "change of HSE06's formation energy in a cell of twice the area, eV": 0.08, "higher_forms_without_the_electronic_search": {"r²SCAN": [{"eV_higher": 0.49, "net_spin_moment_mu_B": 0, "new_bonds_angstrom": {"Ga147–O270": 1.96, "Ga159–O270": 2.17, "Si183–O270": 1.62}, "broken_bonds_angstrom": {"N148–Si183": 3.01}}, {"eV_higher": 0.55, "net_spin_moment_mu_B": 0, "new_bonds_angstrom": {"Ga147–O270": 1.95, "Ga159–O270": 1.95, "Si183–O270": 1.75}, "broken_bonds_angstrom": {"N136–Ga159": 2.35}}]}}], "to_add_to_HSE06's_formation_energies_eV": {"with O from amorphous SiO₂ that is in equilibrium with the element Si": 4.29}, "agreement_of_the_functionals": {"formation_energies_of_one_sign": "5 of 5"}, "run_times": ["r²SCAN relaxation in our DFT code (269 atoms): 61 s on 16 vCPUs (AMD EPYC).", "search of the defect's forms with the learned potential PET-MAD, 2 runs (270 atoms): 472 to 494 s each on 16 vCPUs (AMD EPYC).", "r²SCAN single point with a search for lower states in our DFT code (269 atoms): 144 s on 16 vCPUs (AMD EPYC).", "r²SCAN rough single points on the proposed forms in our DFT code, 5 runs (270 atoms): 107 to 270 s each on 16 vCPUs (AMD EPYC, AMD EPYC 9755, Intel Xeon).", "r²SCAN relaxation in our DFT code, 47 runs (269 to 270 atoms): 11 to 47 s each on one H100.", "relaxations with a learned potential, and not DFT, 10 runs (270 atoms): 10 to 23 s each on one shared H100.", "r²SCAN single point with a search for lower states in our DFT code, 5 runs (270 atoms): 13 to 28 s each on one H100.", "HSE06 relaxation in our DFT code (269 atoms): 459 s on 16 vCPUs (AMD EPYC).", "HSE06 single point with a search for lower states in our DFT code (269 atoms): 43 s on one H200.", "HSE06 relaxation in our DFT code, 12 runs (270 to 539 atoms): 17 to 150 s each on one H100.", "HSE06 single point with a search for lower states in our DFT code, 11 runs (270 atoms): 42 to 201 s each on one H100.", "HISS single point with a search for lower states in our DFT code, 5 runs (270 atoms): 58 to 144 s each on one H100.", "HISS single point with a search for lower states in our DFT code (269 atoms): 66 s on one H200.", "TASK single point with a search for lower states in our DFT code, 5 runs (270 atoms): 13 to 32 s each on one H100.", "TASK single point with a search for lower states in our DFT code (269 atoms): 142 s on 16 vCPUs (AMD EPYC).", "HSE06 relaxation in our DFT code (538 atoms): 42 s on one H200."]}